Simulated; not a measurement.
{"formula": "Sr4Al6CrO16", "space_group": "I-4m2", "property": "electronic permittivity and Born charges", "method": {"name": "HSE06 perturbation theory, with the ions held, on the structure from r²SCAN", "program": "dft", "known_error": "In our tests of HSE06 on 19 crystals without moments, the electronic permittivity was typically 2% from the measured one, and at worst 35% too low."}, "notes": ["The indices and the reflectance, at normal incidence, hold well below the gap and above the vibrations, and the polarisability is by Clausius and Mossotti's relation. A single permittivity is a mean over directions, and the single index and the reflectance follow from the mean electronic permittivity. The principal indices are listed lowest first, and the birefringence is their spread.", "Tensors have x along a and y in the plane of a and b, and a Born tensor is that of the atom at its site's listed position, with a row for each direction of the field. An element's sites are numbered in the structure's order.", "The remaining notes are on the crystal's structure and ground state.", "In a chromate or an alkali metal's vanadate, the gap in r²SCAN can be too wide, as four were by 15 to 23% in our tests."], "caution": "Some of these results are doubtful; see the notes after them.", "values": {"electronic_permittivity": 2.56, "refractive_index": 1.6, "principal_refractive_indices": [1.599, 1.599, 1.605], "birefringence": 0.006, "reflectance_below_the_gap": 0.053, "electronic_polarisability_Å3_per_formula_unit": 34.5, "electronic_permittivity_tensor": [[2.56, 0, 0], [0, 2.56, 0], [0, 0, 2.58]], "born_charges_e": [{"site": "Sr", "mean": 2.48, "tensor": [[2.47, 0.04, 0.12], [0.04, 2.47, -0.12], [0.05, -0.05, 2.49]]}, {"site": "Al1", "mean": 2.64, "tensor": [[2.78, 0, 0], [0, 2.78, 0], [0, 0, 2.35]]}, {"site": "Al2", "mean": 2.45, "tensor": [[2.6, 0, 0], [0, 2.6, 0], [0, 0, 2.14]]}, {"site": "Al3", "mean": 2.48, "tensor": [[2.18, 0, -0.07], [0, 2.62, 0], [0.01, 0, 2.65]]}, {"site": "Cr", "mean": 3.05, "tensor": [[2.97, 0, 0], [0, 2.97, 0], [0, 0, 3.19]]}, {"site": "O1", "mean": -1.83, "tensor": [[-1.86, 0.48, 0.04], [0.48, -1.86, -0.04], [-0.01, 0.01, -1.78]]}, {"site": "O2", "mean": -1.92, "tensor": [[-1.94, 0, -0.42], [0, -1.86, 0], [-0.43, 0, -1.98]]}, {"site": "O3", "mean": -1.81, "tensor": [[-1.85, 0, 0.52], [0, -1.73, 0], [0.5, 0, -1.86]]}, {"site": "O4", "mean": -1.42, "tensor": [[-2.04, 0, 1.19], [0, -0.77, 0], [1.16, 0, -1.45]]}]}, "structure": {"cell": {"a": 9.402, "c": 9.552}, "sites": [["Sr", "8g", 0.2435, 0.2435, 0], ["Al", "2a", 0, 0, 0], ["Al", "2b", 0, 0, 0.5], ["Al", "8i", 0.2485, 0, 0.2532], ["Cr", "2c", 0, 0.5, 0.25], ["O", "8h", 0.3388, 0.8388, 0.25], ["O", "8i", 0.1553, 0, 0.0966], ["O", "8i", 0.1635, 0, 0.4145], ["O", "8i", 0.3572, 0, 0.8507]], "relaxed_in": "r²SCAN", "starting_structure": "a calculated one from the Materials Project"}, "ground_state": {"method": "r²SCAN", "program": "dft", "energy_above_hull_meV_per_atom": 8, "magnetic_order": "none"}, "notes_on_the_results": {"notes": ["The structure's stability wasn't tested in HSE06. In r²SCAN a vibration at Γ is imaginary, at 67i cm⁻¹.", "The remaining notes are on the crystal's structure and ground state.", "The crystal lies 8 meV per atom above another structure of this formula, in space group Pna2_1."]}, "run_times": {"this_property": ["HSE06 single point (27 atoms, 16 k-points): 21 s on 16 vCPUs (AMD EPYC).", "HSE06 DFPT permittivity and Born charges with their ground state (27 atoms, 16 k-points, further k-points of its own for the field's response): 2.4 min on 32 vCPUs (AMD EPYC).", "Together these used 81 vCPU-minutes."]}}